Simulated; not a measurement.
{"series": "CH2C(CH)O* → CH2C(C)O* + H*, on the clean faces of conductors", "what_changes": "the face", "about": "These values are gathered from the members' own records, and the series may have further members that aren't given here. A pair of members is compared in the methods that have both. The methods disagree on it if two put it in opposite orders, each by more than any stated margin, and it's otherwise too close to tell if one is within that margin. Signs are counted likewise. A percentage is null where the mean size is within the margin. Agreement between methods doesn't show that they're right.", "quantities": [{"quantity": "the reaction's energy, in eV", "methods_and_checks": ["Plane-wave PAW DFT. rev-vdW-DF2 made the structures and vibrations, from starts that learned potentials proposed, and r²SCAN+rVV10, optB88-vdW and RPBE are single points on those structures. optB88-vdW is close kin to rev-vdW-DF2, so their agreement shows little, and RPBE has no dispersion, so it binds large fragments too weakly. A star marks what is adsorbed. Each fragment is alone in its cell on a clean face, where a film that grows is crowded and rough. Energies are electronic, with no zero-point energy unless they say so. Against 9 binding energies of H, O and small molecules on Ru, Rh and Ir, derived from measurements, the mean absolute error was 0.33 eV (29% of the mean size) in rev-vdW-DF2, 0.49 (43%) in r²SCAN+rVV10, 0.33 (29%) in optB88-vdW and 0.29 (25%) in RPBE. In rev-vdW-DF2, all of them were too strong. RPBE's error is mostly that of NH₃ and two alkanes, which it binds too weakly or not at all. In rev-vdW-DF2, 7 differences between them of over 0.2 eV (0.61 on average) were 25% off, and 100% had the right sign. So rev-vdW-DF2 missed our pass mark (0.2 eV and 25%, with differences under 50% off and 85% right in sign). Trends between faces are barely tested. No measured case had a halogen, a precursor or a large ligand, or was on Mo or a compound."], "members": [{"member": "Pt(111)", "rev-vdW-DF2": -0.04, "r²SCAN+rVV10": -0.17, "optB88-vdW": 0.06, "RPBE": 0.03}, {"member": "Rh(111)", "rev-vdW-DF2": -0.1, "r²SCAN+rVV10": -0.17, "optB88-vdW": -0.02, "RPBE": -0.04}, {"member": "Ru(0001)", "rev-vdW-DF2": -0.27, "r²SCAN+rVV10": -0.33, "optB88-vdW": -0.23, "RPBE": -0.22}, {"member": "Ru(10-11)", "rev-vdW-DF2": -0.49, "r²SCAN+rVV10": -0.64, "optB88-vdW": -0.34, "RPBE": -0.38}, {"member": "RuAl(110)", "rev-vdW-DF2": -0.01, "r²SCAN+rVV10": -0.09, "optB88-vdW": 0.05, "RPBE": 0.05}, {"member": "η₂-CuAl(001)", "rev-vdW-DF2": 0.5, "r²SCAN+rVV10": 0.6, "optB88-vdW": 0.46, "RPBE": 0.56}], "agreement": {"margin": 0.05, "all methods but RPBE": {"on_each_member's_sign": {"agree": 3, "disagree": 1, "too_close_to_tell": 2}, "on_each_pair's_order": {"agree": 13, "disagree": 0, "too_close_to_tell": 2}}, "all methods": {"on_each_member's_sign": {"agree": 3, "disagree": 1, "too_close_to_tell": 2}, "on_each_pair's_order": {"agree": 13, "disagree": 0, "too_close_to_tell": 2}}, "r²SCAN+rVV10 against rev-vdW-DF2": {"on_each_member's_sign": {"agree": 4, "disagree": 0, "too_close_to_tell": 2}, "on_each_pair's_order": {"agree": 13, "disagree": 0, "too_close_to_tell": 2}, "mean_difference": -0.065, "mean_absolute_difference_as_percent_of_the_mean_size": 41.8, "mean_absolute_difference_in_changes_between_members_as_percent_of_their_mean_size": 25.4}, "optB88-vdW against rev-vdW-DF2": {"on_each_member's_sign": {"agree": 3, "disagree": 0, "too_close_to_tell": 3}, "on_each_pair's_order": {"agree": 14, "disagree": 0, "too_close_to_tell": 1}, "mean_difference": 0.065, "mean_absolute_difference_as_percent_of_the_mean_size": 33.3, "mean_absolute_difference_in_changes_between_members_as_percent_of_their_mean_size": 19.9}, "RPBE against rev-vdW-DF2": {"on_each_member's_sign": {"agree": 3, "disagree": 0, "too_close_to_tell": 3}, "on_each_pair's_order": {"agree": 14, "disagree": 0, "too_close_to_tell": 1}, "mean_difference": 0.0683, "mean_absolute_difference_as_percent_of_the_mean_size": 29.1, "mean_absolute_difference_in_changes_between_members_as_percent_of_their_mean_size": 5.7}}}, {"quantity": "the barrier, as the rise from the reactants to the highest of them, the top and the products, in eV", "methods_and_checks": ["Plane-wave PAW DFT. rev-vdW-DF2 made the structures and vibrations, from starts that learned potentials proposed, and r²SCAN+rVV10, optB88-vdW and RPBE are single points on those structures. optB88-vdW is close kin to rev-vdW-DF2, so their agreement shows little, and RPBE has no dispersion, so it binds large fragments too weakly. A star marks what is adsorbed. Each fragment is alone in its cell on a clean face, where a film that grows is crowded and rough. Energies are electronic, with no zero-point energy unless they say so. Against 15 barriers of small molecules on Ru, Rh, Ir and NiAl, derived from measurements (three are those of functionals that match molecular beams, one of them RPBE), the mean absolute error was 0.41 eV (46% of the mean size) in rev-vdW-DF2, 0.50 (55%) in r²SCAN+rVV10, 0.35 (39%) in optB88-vdW and 0.16 (18%) in RPBE. On average rev-vdW-DF2 put the 7 from the gas 0.56 eV (77%) too low, the 5 splittings on the surface 0.29 eV (31%) too low and the 3 recombinations 0.28 eV (22%) too high. In rev-vdW-DF2, 29 differences between them of over 0.2 eV (0.87 on average) were 58% off, and 86% had the right sign. So rev-vdW-DF2 missed our pass mark (0.2 eV and 25%, with differences under 50% off and 85% right in sign). RPBE met it. Trends between faces are barely tested. No measured case had a halogen, a precursor or a large ligand, or was on Mo or a silicide."], "members": [{"member": "Pt(111)", "rev-vdW-DF2": 0.49, "r²SCAN+rVV10": 0.42, "optB88-vdW": 0.59, "RPBE": 0.58}, {"member": "Rh(111)", "rev-vdW-DF2": 0.45, "r²SCAN+rVV10": 0.56, "optB88-vdW": 0.47, "RPBE": 0.23}, {"member": "Ru(0001)", "rev-vdW-DF2": 0.37, "r²SCAN+rVV10": 0.36, "optB88-vdW": 0.41, "RPBE": 0.41}, {"member": "Ru(10-11)", "rev-vdW-DF2": 0.4, "r²SCAN+rVV10": 0.34, "optB88-vdW": 0.51, "RPBE": 0.38}, {"member": "RuAl(110)", "rev-vdW-DF2": 0.74, "r²SCAN+rVV10": 0.76, "optB88-vdW": 0.81, "RPBE": 0.79}, {"member": "η₂-CuAl(001)", "rev-vdW-DF2": 1.42, "r²SCAN+rVV10": 1.44, "optB88-vdW": 1.49, "RPBE": 1.55}], "agreement": {"margin": 0.05, "all methods but RPBE": {"on_each_member's_sign": {"agree": 6, "disagree": 0}, "on_each_pair's_order": {"agree": 12, "disagree": 1, "too_close_to_tell": 2}}, "all methods": {"on_each_member's_sign": {"agree": 6, "disagree": 0}, "on_each_pair's_order": {"agree": 11, "disagree": 3, "too_close_to_tell": 1}}, "r²SCAN+rVV10 against rev-vdW-DF2": {"on_each_member's_sign": {"agree": 6, "disagree": 0}, "on_each_pair's_order": {"agree": 12, "disagree": 0, "too_close_to_tell": 3}, "mean_difference": 0.00167, "mean_absolute_difference_as_percent_of_the_mean_size": 7.5, "mean_absolute_difference_in_changes_between_members_as_percent_of_their_mean_size": 18.5}, "optB88-vdW against rev-vdW-DF2": {"on_each_member's_sign": {"agree": 6, "disagree": 0}, "on_each_pair's_order": {"agree": 12, "disagree": 0, "too_close_to_tell": 3}, "mean_difference": 0.0683, "mean_absolute_difference_as_percent_of_the_mean_size": 10.6, "mean_absolute_difference_in_changes_between_members_as_percent_of_their_mean_size": 10.0}, "RPBE against rev-vdW-DF2": {"on_each_member's_sign": {"agree": 6, "disagree": 0}, "on_each_pair's_order": {"agree": 11, "disagree": 1, "too_close_to_tell": 3}, "mean_difference": 0.0117, "mean_absolute_difference_as_percent_of_the_mean_size": 14.2, "mean_absolute_difference_in_changes_between_members_as_percent_of_their_mean_size": 33.1}}}]}